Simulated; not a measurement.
{"formula": "KLiZnP2O7", "space_group": "Pmc2_1", "property": "refractive index and optical absorption", "method": {"name": "r²SCAN by independent particles, moved to HSE06's gap, without excitons, local fields, phonons or spin–orbit coupling", "program": "dft", "known_error": "In our tests on 54 crystals with direct gaps over 1.2 eV, it missed the refractive index measured below the gap by 3% on average, while Abbe numbers were about a quarter too high, and absorption near the edge was often only half the measured."}, "notes": ["The onsets share the error of HSE06's gap. In our tests on 19 crystals other than halides to which it gave over 6 eV, HSE06 missed the measured gap, mostly an edge of absorption, by 0.65 eV on average, and was usually too narrow.", "The remaining notes are on the crystal's structure and ground state.", "The gap in r²SCAN is typically 20 to 30% too narrow, by our tests."], "values": {"refractive_index_at_long_wavelengths": 1.55, "electronic_permittivity": 2.41, "refractive_index_at_589_nm": 1.56, "refractive_index_at_589_nm_by_polarisation": {"along a": 1.56, "along b": 1.57, "along c": 1.56}, "birefringence_at_long_wavelengths": 0.008, "birefringence_at_589_nm": 0.008, "abbe_number": 77, "onset_of_direct_absorption_at_1_per_μm_eV": 7.24, "onset_above_band_gap_eV": 0.9, "onset_of_direct_absorption_at_10_per_μm_eV": 7.93, "direct_absorption_at_589_nm_per_μm": 0, "efficiency_of_an_ideal_solar_cell_0.5_μm_thick_by_direct_absorption_percent": 0.0}, "structure": {"cell": {"a": 12.424, "b": 5.054, "c": 10.24}, "sites": [["K", "2a", 0, 0.0097, 0], ["K", "2b", 0.5, 0.5075, 0.2757], ["Li", "4c", 0.2509, 0.4632, 0.9868], ["Zn", "4c", 0.2493, 0.0387, 0.2835], ["P", "4c", 0.1174, 0.4733, 0.7304], ["P", "4c", 0.3825, 0.0307, 0.5359], ["O", "2a", 0, 0.4493, 0.2879], ["O", "2b", 0.5, 0.0592, 0.9835], ["O", "4c", 0.1245, 0.172, 0.7423], ["O", "4c", 0.1265, 0.4252, 0.0934], ["O", "4c", 0.1951, 0.391, 0.3256], ["O", "4c", 0.3057, 0.1173, 0.9443], ["O", "4c", 0.3747, 0.078, 0.1749], ["O", "4c", 0.3735, 0.3259, 0.5269]], "relaxed_in": "r²SCAN", "starting_structure": "a calculated one from the Materials Project"}, "ground_state": {"method": "r²SCAN", "program": "dft", "energy_above_hull_meV_per_atom": 0, "magnetic_order": "none"}, "notes_on_the_results": {"notes": ["Every transition is moved up by 1.24 eV, which makes the least direct gap 6.42 eV, as in HSE06. The band gap in HSE06 is 6.34 eV, and without phonons nothing is absorbed between the two.", "The transition across r²SCAN's least direct gap, at Γ, is weak: its Kane energy 2|p|²/m is 0.01 eV, as a mean over polarisations (0.04 along a, 0.00 along b and 0.00 along c). The first transition at that point whose mean Kane energy is 1 eV or more lies 1.19 eV higher.", "Direct absorption that is under 1 per μm, but can still matter in a thick piece, begins at the least direct gap of 6.42 eV.", "Some polarisation reaches 1 per μm at 7.21 eV, and at 7.30 eV all of them do, a spread of 0.08 eV. By axis, it is first reached at 7.30 eV along a, 7.21 eV along b and 7.26 eV along c.", "Up to 13 eV, the mean ε₂, smoothed by 0.1 eV, has a peak of 2.7 at 11.5 eV."]}, "run_times": {"this_property": ["HSE06 single point with band energies (48 atoms, 8 k-points, bands at 5 k-points): 1.8 min on 16 vCPUs (Intel Xeon).", "r²SCAN single point with independent-particle optics (48 atoms, 36 k-points, 18-point k-mesh for the optics, 291 bands, k·p interpolation between the k-points): 72 s on 16 vCPUs (AMD EPYC).", "r²SCAN single point with independent-particle optics (48 atoms, 36 k-points, 1 k-point for the optics, 88 empty bands): 45 s on 16 vCPUs (AMD EPYC).", "Together these used 60 vCPU-minutes."]}}